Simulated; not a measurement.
{"formula": "RbTlGe2F6", "space_group": "C2/c", "property": "electric field gradients and quadrupole couplings", "method": {"name": "r²SCAN", "program": "dft", "known_error": "In our tests on 74 crystals, 83 quadrupole couplings of various elements lay typically 10% from the measured ones, and within 25% four times in five, though small ones can be far off."}, "notes": ["The gradients are for atoms at rest. Vzz is the tensor's principal value of largest size. A coupling is the size of eQVzz/h, for the isotope's tabulated quadrupole moment Q (Stone, IAEA, INDC(NDS)-0833, 2021). A site's number counts its element's sites in the structure's order.", "Spin–orbit coupling is left out, which can move the gradients at and beside Tl. In our tests it moved some heavy elements' by next to nothing, and Bi's in Bi₂Se₃ by over half.", "We haven't compared a gradient at Tl with measurement, so the known error doesn't cover it.", "The remaining notes are on the crystal's structure and ground state.", "Without spin–orbit coupling, the gap in r²SCAN of a halide of Tl or Pb is typically about 10% too narrow.", "With spin–orbit coupling a gap in r²SCAN is usually too narrow, so it needn't be nearer the real one than the gap without."], "caution": "The crystal's structure or ground state is in some doubt; see the notes after the results.", "structure": {"cell": {"a": 8.879, "b": 12.604, "c": 7.316, "beta": 93.52}, "sites": [["Rb", "4e", 0, 0.1409, 0.25], ["Tl", "4e", 0, 0.6028, 0.25], ["Ge", "8f", 0.2545, 0.3842, 0.2651], ["F", "8f", 0.1006, 0.3478, 0.0966], ["F", "8f", 0.1101, 0.0987, 0.9096], ["F", "8f", 0.2022, 0.2575, 0.695]], "relaxed_in": "r²SCAN", "starting_structure": "a calculated one from the Alexandria database"}, "values": {"sites": {"Rb": {"Vzz_1e21_V_per_m2": -5.09, "asymmetry": 0.58, "Vzz_axis": "at 16° to its shortest bond (to F)", "isotope": "87Rb", "quadrupole_coupling_size_MHz": 16.4, "highest_NQR_line_MHz": 8.66}, "Tl": {"Vzz_1e21_V_per_m2": 5.66, "asymmetry": 0.31}, "Ge": {"Vzz_1e21_V_per_m2": -18.4, "asymmetry": 0.14, "isotope": "73Ge", "quadrupole_coupling_size_MHz": 87.3, "highest_NQR_line_MHz": 14.5}, "F1": {"Vzz_1e21_V_per_m2": 10.6, "asymmetry": 0.22}, "F2": {"Vzz_1e21_V_per_m2": 10.6, "asymmetry": 0.09}, "F3": {"Vzz_1e21_V_per_m2": 10.9, "asymmetry": 0.24}}}, "ground_state": {"method": "r²SCAN", "program": "dft", "energy_above_hull_meV_per_atom": 99, "magnetic_order": "none"}, "notes_on_the_results": {"notes": ["The remaining notes are on the crystal's structure and ground state.", "Started from a learned potential's guess instead, DFT relaxes the crystal into another form, with space group C2/c and 20.84 Å³ per atom, which is 20 meV per atom lower, and which the energy above the hull doesn't count."]}, "run_times": {"this_property": ["r²SCAN single point with electric field gradients (20 atoms, 96 k-points): 13 s on 16 vCPUs (Intel Xeon)."]}}